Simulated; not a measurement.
{"material": "Al0.67Sc0.33N with B on 8.33% of the cation sites, as a (0001) film at -1% biaxial strain", "series": ["Wurtzites with 4 B on cation sites, in a cell of 48 formula units, as a film at -1% strain: the host changes", "Al0.67Sc0.33N with 4 B on cation sites, in a cell of 48 formula units, as a film: the strain changes", "Al0.67Sc0.33N with 4 X on cation sites, in a cell of 48 formula units, as a film at -1% strain: the element X changes", "Al0.67Sc0.33N with n B on cation sites, in a cell of 48 formula units, as a film at -1% strain: the number n changes"], "method": "Plane-wave PAW DFT in our DFT code, with static nuclei, in a neutral periodic cell of 48 formula units, Al28Sc16B4N48. Structures were searched with the learned potential PET-MAD, which also proposed the steps, and relaxed on r²SCAN+rVV10's forces at the k-point (¼, ¼, ¼). Values in r²SCAN, PBEsol and LDA are each relaxed again in that functional, on its own lattice, and HSE06's are single points on the r²SCAN+rVV10 structures. Energies, gaps and charges are taken on four k-points that include Γ, after a search for lower electronic states, which also tries spin in the main method, and in the others if the gap is narrow. A gap is between the last filled and the first empty level there, a defect's included. The smooth cutoff is centred at 570 eV, or 510 eV in HSE06. The film is a bulk cell with no surfaces, whose plane is held at this strain from the same composition's stress-free wurtzite phase (positive is tensile). Its height is free. The cations are in one fixed quasi-random arrangement. Coordinations are Hoppe's effective ones, with their weighted bond lengths. The layered structure is the wurtzite's own cell, relaxed with each column's mean buckling held at zero, so it needn't be a minimum. Two cells' levels are lined up by the mean electrostatic potential at their N atoms. There is no vibrational, surface or interface energy.", "known_errors": ["The checks against measurements give mean differences, for r²SCAN+rVV10 unless another method is named. Our marks were set beforehand. A value's is in brackets, and changes between compositions or stresses have to be within 50% of their size, with 80% going the right way.", "The lattice constant a, against AlScN and GaScN films: 0.8% off on 13 values (mark 1%); the changes are 31% off; 9 of 9 go the right way. This met our marks.", "The ratio c/a, against AlScN, AlBN, GaScN and ZnMgO films: 0.9% off on 20 values (mark 1.5%); the changes are 33% off; 12 of 12 go the right way. This met our marks.", "The HSE06 gap, against AlScN, AlBN, AlYN and ZnMgO films: 12% off on 13 values (mark 10%); the changes are 39% off; 7 of 8 go the right way. This missed our marks.", "The dopant's share past which rock salt is lower than wurtzite, against where it first appears in films: 33% off on 4 values (mark 25%). This missed our marks. It's 49% against 35 to 40% in AlScN, 37% against 58% in ZnMgO, and 19% against 30% in AlCrN.", "Other dopants weren't checked, nor the effects of vacancies or strain.", "VASP's r²SCAN+rVV10 differs by 1% on 7 energies (of 339 meV per formula unit on average).", "In undoped crystals, on 33 energies (of 350 meV per formula unit on average), the differences from the RPA are 3% for r²SCAN+rVV10, 5% for r²SCAN, 9% for PBEsol, 6% for LDA and 4% for HSE06.", "A doped cell's stress-free phases are searched twice, the second time harder. So a lower form may remain.", "Another quasi-random arrangement of the dopants changed 36 energies between phases by 5% on average, and 27 meV per formula unit at most."], "energy_over_the_wurtzite_phase_meV_per_formula_unit": {"layered hexagonal (held flat)": {"r²SCAN+rVV10": 227.3, "r²SCAN": 235.2, "PBEsol": 192.7, "LDA": 188.7, "HSE06": 226.9, "methods_agree_on_the_sign": "yes"}}, "lowest_of_these": {"r²SCAN+rVV10": "wurtzite", "r²SCAN": "wurtzite", "PBEsol": "wurtzite", "LDA": "wurtzite", "HSE06": "wurtzite"}, "changes": {"from": "Al0.67Sc0.33N with B on 8.33% of the cation sites, as a (0001) film at 0% biaxial strain", "the layered hexagonal (held flat) phase's energy over the wurtzite phase's, in meV per formula unit": {"r²SCAN+rVV10": 35.5, "r²SCAN": 34.5, "PBEsol": 35.1, "LDA": 36.4, "HSE06": 34.3, "methods_agree_on_the_sign": "yes"}, "the wurtzite phase's gap, in eV": {"r²SCAN+rVV10": 0.08, "r²SCAN": 0.08, "PBEsol": 0.08, "LDA": 0.1, "HSE06": 0.09, "methods_agree_on_the_sign": "yes"}, "the wurtzite phase's last filled and first empty levels, in eV": {"HSE06": [-0.04, 0.05]}}, "phases": {"wurtzite": {"search": "PET-MAD relaxed 17 starts, of which 16 kept this phase, and r²SCAN+rVV10 refined 1.", "r²SCAN+rVV10": {"a_A": 3.213, "c_A": 4.981, "c_over_a": 1.551, "mean_u": 0.3979, "least_and_most_buckling_of_a_column_A": [-0.1, 0.83], "volume_per_cation_site_A3": 22.26, "by_element": {"Al": {"coordination": 4.0, "bond_A": 1.894, "bader_charge_e": 2.5}, "Sc": {"coordination": 4.0, "bond_A": 2.079, "bader_charge_e": 1.89}, "B": {"coordination": 2.9, "bond_A": 1.504, "bader_charge_e": 2.25}, "N": {"coordination": 3.1, "bond_A": 1.836, "bader_charge_e": -2.27}}, "mean_stress_in_the_plane_GPa": -3.1}, "r²SCAN": {"a_A": 3.215, "c_A": 5.0}, "PBEsol": {"a_A": 3.219, "c_A": 4.962}, "LDA": {"a_A": 3.197, "c_A": 4.905}, "gap_eV": {"r²SCAN+rVV10": 2.86, "r²SCAN": 2.87, "PBEsol": 2.43, "LDA": 2.42, "HSE06": 3.73}}, "layered hexagonal (held flat)": {"r²SCAN+rVV10": {"a_A": 3.213, "c_A": 4.669, "c_over_a": 1.453, "mean_u": 0.5, "least_and_most_buckling_of_a_column_A": [0.0, 0.0], "volume_per_cation_site_A3": 20.87, "by_element": {"Al": {"coordination": 3.4, "bond_A": 1.847, "bader_charge_e": 2.51}, "Sc": {"coordination": 4.1, "bond_A": 2.052, "bader_charge_e": 1.86}, "B": {"coordination": 2.9, "bond_A": 1.496, "bader_charge_e": 2.26}, "N": {"coordination": 3.0, "bond_A": 1.808, "bader_charge_e": -2.27}}, "mean_stress_in_the_plane_GPa": -17.8}, "r²SCAN": {"a_A": 3.215, "c_A": 4.702}, "PBEsol": {"a_A": 3.219, "c_A": 4.62}, "LDA": {"a_A": 3.197, "c_A": 4.557}, "gap_eV": {"r²SCAN+rVV10": 2.04, "r²SCAN": 2.12, "PBEsol": 1.55, "LDA": 1.44, "HSE06": 2.84}, "last_filled_and_first_empty_levels'_shifts_from_the_wurtzite_phase_eV": {"HSE06": [0.52, -0.37]}}}, "r²SCAN+rVV10_structure_of_the_wurtzite_phase": {"cell_A": [[9.638, 0.0, 0.0], [0.0, 11.129, 0.0], [0.0, 0.0, 9.963]], "fractional_positions": {"Al": "0.0051 0.0063 0.0015; 0.1701 0.2454 0.0130; 0.9994 0.1624 0.2554; 0.9977 0.0110 0.5104; 0.1526 0.2590 0.4941; 0.9940 0.1863 0.7540; 0.1700 0.9342 0.2577; 0.9928 0.4965 0.5003; 0.0068 0.6732 0.7377; 0.1643 0.9240 0.7525; 0.3372 0.1726 0.2659; 0.5080 0.4088 0.2593; 0.5130 0.2501 0.5052; 0.3368 0.5010 0.0204; 0.5024 0.7445 0.9982; 0.5169 0.9207 0.2637; 0.5141 0.7454 0.5152; 0.5098 0.9083 0.7496; 0.8386 0.2425 0.9961; 0.6762 0.1616 0.2604; 0.6794 0.9969 0.5073; 0.8310 0.2547 0.5061; 0.6724 0.1611 0.7520; 0.8503 0.9166 0.2643; 0.6843 0.4953 0.5121; 0.8291 0.7502 0.5076; 0.6802 0.6527 0.7600; 0.8447 0.9181 0.7522", "Sc": "0.1492 0.4238 0.2212; 0.0057 0.4821 0.9203; 0.1566 0.7515 0.0226; 0.1542 0.7577 0.4672; 0.3417 0.0004 0.0015; 0.5109 0.2594 0.0032; 0.3436 0.0016 0.4939; 0.3228 0.1769 0.7372; 0.5023 0.4215 0.7455; 0.3498 0.6780 0.2504; 0.3312 0.4905 0.4747; 0.3185 0.6625 0.7418; 0.6782 0.9922 0.0033; 0.8253 0.4190 0.2346; 0.8408 0.7364 0.0023; 0.6751 0.6658 0.2518", "B": "0.1619 0.4219 0.6909; 0.9510 0.6528 0.2770; 0.7893 0.3861 0.7705; 0.6144 0.5205 0.0183", "N": "0.0029 0.0031 0.1936; 0.1673 0.2311 0.2027; 0.9910 0.1705 0.4474; 0.1435 0.4148 0.4325; 0.0024 0.0173 0.6990; 0.1417 0.2849 0.6867; 0.0071 0.1706 0.9433; 0.1796 0.4106 0.0002; 0.9744 0.5421 0.2017; 0.1771 0.7713 0.2290; 0.9723 0.6560 0.4291; 0.1548 0.9406 0.4440; 0.0392 0.5061 0.6924; 0.1538 0.7678 0.6848; 0.0057 0.6620 0.9215; 0.1617 0.9243 0.9432; 0.3491 0.0070 0.2238; 0.5085 0.2450 0.2132; 0.3330 0.1897 0.4616; 0.5278 0.4113 0.4509; 0.3405 0.9903 0.7048; 0.5155 0.2450 0.6970; 0.3313 0.1773 0.9440; 0.5066 0.4434 0.9549; 0.3480 0.4933 0.2193; 0.5208 0.7699 0.1850; 0.3481 0.6744 0.4628; 0.5262 0.9053 0.4529; 0.3045 0.4739 0.6873; 0.5176 0.7386 0.7043; 0.3361 0.6621 0.9660; 0.5089 0.8999 0.9356; 0.6823 0.9982 0.2135; 0.8379 0.2383 0.1866; 0.6729 0.1619 0.4520; 0.8341 0.4131 0.4449; 0.6759 0.9965 0.6994; 0.8229 0.2640 0.6981; 0.6788 0.1639 0.9389; 0.8218 0.3914 0.9114; 0.6443 0.4967 0.1628; 0.8629 0.7519 0.2144; 0.6709 0.6588 0.4605; 0.8435 0.9156 0.4561; 0.7037 0.4870 0.7017; 0.8351 0.7485 0.6993; 0.6552 0.6394 0.9553; 0.8554 0.9139 0.9401"}}, "run_times": ["one phase's search with PET-MAD, and its r²SCAN+rVV10 relaxations in our DFT code, 2 runs (96 atoms): 232 to 321 s each on 8 vCPUs (AMD EPYC).", "one phase's r²SCAN+rVV10 relaxations in our DFT code as a clamped film, with starts and steps from PET-MAD (96 atoms): 254 s on 8 vCPUs (AMD EPYC).", "one route's r²SCAN+rVV10 relaxations and elastic bands in our DFT code, with starts and steps from PET-MAD (96 atoms): 1,491 s on 8 vCPUs (Intel Xeon).", "r²SCAN+rVV10 single points in our DFT code, with a search for lower electronic states and Bader charges (96 atoms): 648 s on 8 vCPUs (Intel Xeon).", "the phases, bands and saddle relaxed again in r²SCAN, in our DFT code, with steps from PET-MAD (96 atoms): 995 s on 8 vCPUs (Intel Xeon).", "r²SCAN single points in our DFT code, with a search for lower electronic states (96 atoms): 178 s on 8 vCPUs (Intel Xeon).", "the phases, bands and saddle relaxed again in PBEsol, in our DFT code, with steps from PET-MAD (96 atoms): 579 s on 8 vCPUs (Intel Xeon).", "PBEsol single points in our DFT code, with a search for lower electronic states (96 atoms): 51 s on 8 vCPUs (Intel Xeon).", "the phases, bands and saddle relaxed again in LDA, in our DFT code, with steps from PET-MAD (96 atoms): 2,465 s on 8 vCPUs (Intel Xeon).", "LDA single points in our DFT code, with a search for lower electronic states (96 atoms): 66 s on 8 vCPUs (Intel Xeon).", "HSE06 single points in our DFT code, with a search for lower electronic states (96 atoms): 26 s on one H100."]}